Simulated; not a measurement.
{"series": "Gases splitting across Zr–O in amorphous ZrO₂", "what_changes": "the gas", "about": "These values are gathered from the members' own records, and the series may have further members that aren't given here. A pair of members is compared in the methods that have both. The methods disagree on it if two put it in opposite orders, each by more than any stated margin, and it's otherwise too close to tell if one is within that margin. Signs are counted likewise. A percentage is null where the mean size is within the margin. Agreement between methods doesn't show that they're right.", "quantities": [{"quantity": "the lowest top over the free gas, in eV", "methods_and_checks": ["Plane-wave PAW DFT in VASP 6.6.1, at Γ, in periodic amorphous cells with no surface, which a learned potential quenched or annealed and DFT relaxed. The learned potential PET-MAD searched the bonds, and r²SCAN+rVV10 repeated a few. The other methods are single points at its structures. A molecule H–Y splits across a bond M–X, to give M–Y and X–H. It reacts, with no second one to help it, and energies have no zero-point term. A top is a path's highest saddle, and its barrier counts from the lowest minimum found before it, inside the film. A lowest value is among the few bonds that DFT repeated, and a typical one is a mean over about three near the potential's median. Energies over the free gas include the strain of making room in a cell of fixed volume, which a surface would spare, and which can outweigh the bonds' own energies in a dense film or for a large molecule. At a metal, Y usually ends among several cations, of which M is only one and needn't be the nearest, so a film's different bonds can give much the same products. In a silicate X may have no second Si, so that the reaction there cuts no bridge between two Si. These reactions missed our thin check against measurements: the lowest energies of reaction were about 1.1 eV (530%) too low, the measured ones lay between our lowest and typical ones, and one of three orders was wrong. In small molecules all four functionals put such tops about 0.2 eV (15%) under CCSD(T)'s, so their agreement doesn't bound the error. A typical value is also unsure by about 0.2 eV (11 to 27%), from the choice of bonds. In films with a metal, a harder search moved values by up to 0.4 eV (about half their size), and a large molecule's typical ones by far more."], "members": [{"member": "H₂", "note": "M and X stay bonded. The path's own end is only 0.05 eV under its top, so the way on to the products' lowest form may pass higher.", "r²SCAN+rVV10": 0.85, "r²SCAN": 0.99, "rev-vdW-DF2": 0.92, "PBE0-D3(BJ)": 0.85}, {"member": "NH₃", "note": "Of the 6 bonds studied, the molecule splits at another bond first at 1. M and X stay bonded.", "r²SCAN+rVV10": 0.21, "r²SCAN": 0.56, "rev-vdW-DF2": 0.37, "PBE0-D3(BJ)": 0.13}, {"member": "H₂O", "note": "Of the 6 bonds studied, the molecule falls apart with no barrier once it's put there at 1. The lowest start with no barrier lies about 0.6 eV under the free gas, in r²SCAN+rVV10."}, {"member": "CH₃OH", "note": "Of the 6 bonds studied, the molecule splits at another bond first at 3 and falls apart from a start with the bond already open at 1. The lowest start from which it falls apart lies about 0.7 eV over the free gas, in r²SCAN+rVV10. By the potential, the molecule splits at another bond first at 15 of 24 random bonds, so it may have easier ways to react."}, {"member": "H₂S", "note": "Of the 6 bonds studied, the molecule splits at another bond first at 1. M and X stay bonded.", "r²SCAN+rVV10": 1.0, "r²SCAN": 1.5, "rev-vdW-DF2": 1.06, "PBE0-D3(BJ)": 0.91}, {"member": "HCl", "note": "Of the 5 bonds studied, the molecule falls apart with no barrier once it's put there at 3, splits at another bond first at 1 and falls apart from a start with the bond already open at 1. The lowest start from which it falls apart lies about 0.7 eV over the free gas, in r²SCAN+rVV10. By the potential, the molecule splits at another bond first at 8 of 24 random bonds, so it may have easier ways to react."}, {"member": "HBr", "note": "Of the 6 bonds studied, the molecule falls apart with no barrier once it's put there at 3 and falls apart from a start with the bond already open at 1. The lowest start from which it falls apart lies about 1.2 eV over the free gas, in r²SCAN+rVV10. By the potential, the molecule splits at another bond first at 9 of 24 random bonds, so it may have easier ways to react.", "r²SCAN+rVV10": 1.22, "r²SCAN": 1.71, "rev-vdW-DF2": 1.27, "PBE0-D3(BJ)": 1.12}], "agreement": {"margin": 0.1, "all methods": {"on_each_member's_sign": {"agree": 4, "disagree": 0}, "on_each_pair's_order": {"agree": 5, "disagree": 0, "too_close_to_tell": 1}}, "r²SCAN against r²SCAN+rVV10": {"on_each_member's_sign": {"agree": 4, "disagree": 0}, "on_each_pair's_order": {"agree": 6, "disagree": 0}, "mean_difference": 0.37, "mean_absolute_difference_as_percent_of_the_mean_size": 45.1, "mean_absolute_difference_in_changes_between_members_as_percent_of_their_mean_size": 38.4}, "rev-vdW-DF2 against r²SCAN+rVV10": {"on_each_member's_sign": {"agree": 4, "disagree": 0}, "on_each_pair's_order": {"agree": 6, "disagree": 0}, "mean_difference": 0.085, "mean_absolute_difference_as_percent_of_the_mean_size": 10.4, "mean_absolute_difference_in_changes_between_members_as_percent_of_their_mean_size": 10.7}, "PBE0-D3(BJ) against r²SCAN+rVV10": {"on_each_member's_sign": {"agree": 4, "disagree": 0}, "on_each_pair's_order": {"agree": 5, "disagree": 0, "too_close_to_tell": 1}, "mean_difference": -0.0675, "mean_absolute_difference_as_percent_of_the_mean_size": 8.2, "mean_absolute_difference_in_changes_between_members_as_percent_of_their_mean_size": 9.7}}}, {"quantity": "the barrier at the bond with the lowest top, in eV", "methods_and_checks": ["Plane-wave PAW DFT in VASP 6.6.1, at Γ, in periodic amorphous cells with no surface, which a learned potential quenched or annealed and DFT relaxed. The learned potential PET-MAD searched the bonds, and r²SCAN+rVV10 repeated a few. The other methods are single points at its structures. A molecule H–Y splits across a bond M–X, to give M–Y and X–H. It reacts, with no second one to help it, and energies have no zero-point term. A top is a path's highest saddle, and its barrier counts from the lowest minimum found before it, inside the film. A lowest value is among the few bonds that DFT repeated, and a typical one is a mean over about three near the potential's median. Energies over the free gas include the strain of making room in a cell of fixed volume, which a surface would spare, and which can outweigh the bonds' own energies in a dense film or for a large molecule. At a metal, Y usually ends among several cations, of which M is only one and needn't be the nearest, so a film's different bonds can give much the same products. In a silicate X may have no second Si, so that the reaction there cuts no bridge between two Si. These reactions missed our thin check against measurements: the lowest energies of reaction were about 1.1 eV (530%) too low, the measured ones lay between our lowest and typical ones, and one of three orders was wrong. In small molecules all four functionals put such tops about 0.2 eV (15%) under CCSD(T)'s, so their agreement doesn't bound the error. A typical value is also unsure by about 0.2 eV (11 to 27%), from the choice of bonds. In films with a metal, a harder search moved values by up to 0.4 eV (about half their size), and a large molecule's typical ones by far more."], "members": [{"member": "H₂", "note": "M and X stay bonded. The path's own end is only 0.05 eV under its top, so the way on to the products' lowest form may pass higher.", "r²SCAN+rVV10": 0.37, "r²SCAN": 0.38, "rev-vdW-DF2": 0.37, "PBE0-D3(BJ)": 0.41}, {"member": "NH₃", "note": "Of the 6 bonds studied, the molecule splits at another bond first at 1. M and X stay bonded.", "r²SCAN+rVV10": 0.57, "r²SCAN": 0.58, "rev-vdW-DF2": 0.55, "PBE0-D3(BJ)": 0.64}, {"member": "H₂O", "note": "Of the 6 bonds studied, the molecule falls apart with no barrier once it's put there at 1."}, {"member": "CH₃OH", "note": "Of the 6 bonds studied, the molecule splits at another bond first at 3 and falls apart from a start with the bond already open at 1. By the potential, the molecule splits at another bond first at 15 of 24 random bonds, so it may have easier ways to react."}, {"member": "H₂S", "note": "Of the 6 bonds studied, the molecule splits at another bond first at 1. M and X stay bonded.", "r²SCAN+rVV10": 0.18, "r²SCAN": 0.19, "rev-vdW-DF2": 0.16, "PBE0-D3(BJ)": 0.24}, {"member": "HCl", "note": "Of the 5 bonds studied, the molecule falls apart with no barrier once it's put there at 3, splits at another bond first at 1 and falls apart from a start with the bond already open at 1. By the potential, the molecule splits at another bond first at 8 of 24 random bonds, so it may have easier ways to react."}, {"member": "HBr", "note": "Of the 6 bonds studied, the molecule falls apart with no barrier once it's put there at 3 and falls apart from a start with the bond already open at 1. By the potential, the molecule splits at another bond first at 9 of 24 random bonds, so it may have easier ways to react.", "r²SCAN+rVV10": 0.05, "r²SCAN": 0.05, "rev-vdW-DF2": 0.06, "PBE0-D3(BJ)": 0.07}], "agreement": {"margin": 0.1, "all methods": {"on_each_member's_sign": {"agree": 3, "disagree": 0, "too_close_to_tell": 1}, "on_each_pair's_order": {"agree": 5, "disagree": 0, "too_close_to_tell": 1}}, "r²SCAN against r²SCAN+rVV10": {"on_each_member's_sign": {"agree": 3, "disagree": 0, "too_close_to_tell": 1}, "on_each_pair's_order": {"agree": 6, "disagree": 0}, "mean_difference": 0.0075, "mean_absolute_difference_as_percent_of_the_mean_size": 2.6, "mean_absolute_difference_in_changes_between_members_as_percent_of_their_mean_size": 1.7}, "rev-vdW-DF2 against r²SCAN+rVV10": {"on_each_member's_sign": {"agree": 3, "disagree": 0, "too_close_to_tell": 1}, "on_each_pair's_order": {"agree": 5, "disagree": 0, "too_close_to_tell": 1}, "mean_difference": -0.0075, "mean_absolute_difference_as_percent_of_the_mean_size": 4.3, "mean_absolute_difference_in_changes_between_members_as_percent_of_their_mean_size": 6.3}, "PBE0-D3(BJ) against r²SCAN+rVV10": {"on_each_member's_sign": {"agree": 3, "disagree": 0, "too_close_to_tell": 1}, "on_each_pair's_order": {"agree": 6, "disagree": 0}, "mean_difference": 0.0475, "mean_absolute_difference_as_percent_of_the_mean_size": 16.2, "mean_absolute_difference_in_changes_between_members_as_percent_of_their_mean_size": 9.7}}}, {"quantity": "the lowest energy of reaction, in eV", "methods_and_checks": ["Plane-wave PAW DFT in VASP 6.6.1, at Γ, in periodic amorphous cells with no surface, which a learned potential quenched or annealed and DFT relaxed. The learned potential PET-MAD searched the bonds, and r²SCAN+rVV10 repeated a few. The other methods are single points at its structures. A molecule H–Y splits across a bond M–X, to give M–Y and X–H. It reacts, with no second one to help it, and energies have no zero-point term. A top is a path's highest saddle, and its barrier counts from the lowest minimum found before it, inside the film. A lowest value is among the few bonds that DFT repeated, and a typical one is a mean over about three near the potential's median. Energies over the free gas include the strain of making room in a cell of fixed volume, which a surface would spare, and which can outweigh the bonds' own energies in a dense film or for a large molecule. At a metal, Y usually ends among several cations, of which M is only one and needn't be the nearest, so a film's different bonds can give much the same products. In a silicate X may have no second Si, so that the reaction there cuts no bridge between two Si. These reactions missed our thin check against measurements: the lowest energies of reaction were about 1.1 eV (530%) too low, the measured ones lay between our lowest and typical ones, and one of three orders was wrong. In small molecules all four functionals put such tops about 0.2 eV (15%) under CCSD(T)'s, so their agreement doesn't bound the error. A typical value is also unsure by about 0.2 eV (11 to 27%), from the choice of bonds. In films with a metal, a harder search moved values by up to 0.4 eV (about half their size), and a large molecule's typical ones by far more."], "members": [{"member": "H₂", "note": "M and X stay bonded. With the gas taken from the path's start, the film relaxes to a form 0.16 eV over its first, so energies over the bare film may be too high by as much, and the barrier off by as much.", "r²SCAN+rVV10": 0.39, "r²SCAN": 0.52, "rev-vdW-DF2": 0.5, "PBE0-D3(BJ)": 0.18}, {"member": "NH₃", "note": "M and X stay bonded.", "r²SCAN+rVV10": -0.21, "r²SCAN": 0.17, "rev-vdW-DF2": -0.06, "PBE0-D3(BJ)": -0.13}, {"member": "H₂O", "note": "M and X stay bonded.", "r²SCAN+rVV10": -1.26, "r²SCAN": -0.96, "rev-vdW-DF2": -1.05, "PBE0-D3(BJ)": -1.09}, {"member": "CH₃OH", "note": "M and X stay bonded.", "r²SCAN+rVV10": -0.4, "r²SCAN": 0.2, "rev-vdW-DF2": -0.15, "PBE0-D3(BJ)": -0.22}, {"member": "H₂S", "r²SCAN+rVV10": 0.24, "r²SCAN": 0.73, "rev-vdW-DF2": 0.37, "PBE0-D3(BJ)": 0.03}, {"member": "HCl", "note": "With the gas taken from the path's start, the film relaxes to a form 1.09 eV over its first, so energies over the bare film may be too high by as much.", "r²SCAN+rVV10": -0.75, "r²SCAN": -0.3, "rev-vdW-DF2": -0.59, "PBE0-D3(BJ)": -0.58}, {"member": "HBr", "note": "M and X stay bonded.", "r²SCAN+rVV10": -0.49, "r²SCAN": -0.02, "rev-vdW-DF2": -0.26, "PBE0-D3(BJ)": -0.74}], "agreement": {"margin": 0.1, "all methods": {"on_each_member's_sign": {"agree": 3, "disagree": 2, "too_close_to_tell": 2}, "on_each_pair's_order": {"agree": 17, "disagree": 2, "too_close_to_tell": 2}}, "r²SCAN against r²SCAN+rVV10": {"on_each_member's_sign": {"agree": 4, "disagree": 2, "too_close_to_tell": 1}, "on_each_pair's_order": {"agree": 18, "disagree": 1, "too_close_to_tell": 2}, "mean_difference": 0.403, "mean_absolute_difference_as_percent_of_the_mean_size": 75.4, "mean_absolute_difference_in_changes_between_members_as_percent_of_their_mean_size": 26.1}, "rev-vdW-DF2 against r²SCAN+rVV10": {"on_each_member's_sign": {"agree": 6, "disagree": 0, "too_close_to_tell": 1}, "on_each_pair's_order": {"agree": 19, "disagree": 0, "too_close_to_tell": 2}, "mean_difference": 0.177, "mean_absolute_difference_as_percent_of_the_mean_size": 33.2, "mean_absolute_difference_in_changes_between_members_as_percent_of_their_mean_size": 9.4}, "PBE0-D3(BJ) against r²SCAN+rVV10": {"on_each_member's_sign": {"agree": 6, "disagree": 0, "too_close_to_tell": 1}, "on_each_pair's_order": {"agree": 18, "disagree": 1, "too_close_to_tell": 2}, "mean_difference": -0.01, "mean_absolute_difference_as_percent_of_the_mean_size": 34.0, "mean_absolute_difference_in_changes_between_members_as_percent_of_their_mean_size": 33.7}}}, {"quantity": "a typical top over the free gas, in eV", "methods_and_checks": ["Plane-wave PAW DFT in VASP 6.6.1, at Γ, in periodic amorphous cells with no surface, which a learned potential quenched or annealed and DFT relaxed. The learned potential PET-MAD searched the bonds, and r²SCAN+rVV10 repeated a few. The other methods are single points at its structures. A molecule H–Y splits across a bond M–X, to give M–Y and X–H. It reacts, with no second one to help it, and energies have no zero-point term. A top is a path's highest saddle, and its barrier counts from the lowest minimum found before it, inside the film. A lowest value is among the few bonds that DFT repeated, and a typical one is a mean over about three near the potential's median. Energies over the free gas include the strain of making room in a cell of fixed volume, which a surface would spare, and which can outweigh the bonds' own energies in a dense film or for a large molecule. At a metal, Y usually ends among several cations, of which M is only one and needn't be the nearest, so a film's different bonds can give much the same products. In a silicate X may have no second Si, so that the reaction there cuts no bridge between two Si. These reactions missed our thin check against measurements: the lowest energies of reaction were about 1.1 eV (530%) too low, the measured ones lay between our lowest and typical ones, and one of three orders was wrong. In small molecules all four functionals put such tops about 0.2 eV (15%) under CCSD(T)'s, so their agreement doesn't bound the error. A typical value is also unsure by about 0.2 eV (11 to 27%), from the choice of bonds. In films with a metal, a harder search moved values by up to 0.4 eV (about half their size), and a large molecule's typical ones by far more."], "members": [{"member": "H₂", "note": "It's over 3 bonds. M and X stay bonded at 3 of them.", "r²SCAN+rVV10": 2.24, "r²SCAN": 2.37, "rev-vdW-DF2": 2.27, "PBE0-D3(BJ)": 2.1}, {"member": "NH₃", "note": "It's over 2 bonds. Of the 3 typical bonds studied, the molecule splits at another bond first at 1. M and X stay bonded at 2 of them. A doubt at one of them: With the gas taken from the path's start, the film relaxes to a form 1.30 eV over its first, so energies over the bare film may be too high by as much, and the barrier off by as much.", "r²SCAN+rVV10": 2.66, "r²SCAN": 3.01, "rev-vdW-DF2": 2.8, "PBE0-D3(BJ)": 2.52}, {"member": "H₂O", "note": "It's over 3 bonds. M and X stay bonded at 3 of them.", "r²SCAN+rVV10": 1.55, "r²SCAN": 1.84, "rev-vdW-DF2": 1.72, "PBE0-D3(BJ)": 1.59}, {"member": "CH₃OH", "note": "Of the 3 typical bonds studied, the molecule splits at another bond first at 3."}, {"member": "H₂S", "note": "It's over 2 bonds. The potential found a path of this reaction's own at only 3 of 24 random bonds. Of the 3 typical bonds studied, the molecule splits at another bond first at 1. M and X stay bonded at 2 of them. A doubt at one of them: The path's own end is only 0.06 eV under its top, so the way on to the products' lowest form may pass higher.", "r²SCAN+rVV10": 3.43, "r²SCAN": 3.91, "rev-vdW-DF2": 3.4, "PBE0-D3(BJ)": 3.25}, {"member": "HCl", "note": "Of the 3 typical bonds studied, the molecule falls apart with no barrier once it's put there at 2 and splits at another bond first at 1."}, {"member": "HBr", "note": "Of the 3 typical bonds studied, the molecule falls apart with no barrier once it's put there at 1 and falls apart from a start with the bond already open at 1."}], "agreement": {"margin": 0.1, "all methods": {"on_each_member's_sign": {"agree": 4, "disagree": 0}, "on_each_pair's_order": {"agree": 6, "disagree": 0}}, "r²SCAN against r²SCAN+rVV10": {"on_each_member's_sign": {"agree": 4, "disagree": 0}, "on_each_pair's_order": {"agree": 6, "disagree": 0}, "mean_difference": 0.312, "mean_absolute_difference_as_percent_of_the_mean_size": 12.7, "mean_absolute_difference_in_changes_between_members_as_percent_of_their_mean_size": 18.3}, "rev-vdW-DF2 against r²SCAN+rVV10": {"on_each_member's_sign": {"agree": 4, "disagree": 0}, "on_each_pair's_order": {"agree": 6, "disagree": 0}, "mean_difference": 0.0775, "mean_absolute_difference_as_percent_of_the_mean_size": 3.7, "mean_absolute_difference_in_changes_between_members_as_percent_of_their_mean_size": 11.7}, "PBE0-D3(BJ) against r²SCAN+rVV10": {"on_each_member's_sign": {"agree": 4, "disagree": 0}, "on_each_pair's_order": {"agree": 6, "disagree": 0}, "mean_difference": -0.105, "mean_absolute_difference_as_percent_of_the_mean_size": 5.1, "mean_absolute_difference_in_changes_between_members_as_percent_of_their_mean_size": 10.9}}}, {"quantity": "a typical energy of reaction, in eV", "methods_and_checks": ["Plane-wave PAW DFT in VASP 6.6.1, at Γ, in periodic amorphous cells with no surface, which a learned potential quenched or annealed and DFT relaxed. The learned potential PET-MAD searched the bonds, and r²SCAN+rVV10 repeated a few. The other methods are single points at its structures. A molecule H–Y splits across a bond M–X, to give M–Y and X–H. It reacts, with no second one to help it, and energies have no zero-point term. A top is a path's highest saddle, and its barrier counts from the lowest minimum found before it, inside the film. A lowest value is among the few bonds that DFT repeated, and a typical one is a mean over about three near the potential's median. Energies over the free gas include the strain of making room in a cell of fixed volume, which a surface would spare, and which can outweigh the bonds' own energies in a dense film or for a large molecule. At a metal, Y usually ends among several cations, of which M is only one and needn't be the nearest, so a film's different bonds can give much the same products. In a silicate X may have no second Si, so that the reaction there cuts no bridge between two Si. These reactions missed our thin check against measurements: the lowest energies of reaction were about 1.1 eV (530%) too low, the measured ones lay between our lowest and typical ones, and one of three orders was wrong. In small molecules all four functionals put such tops about 0.2 eV (15%) under CCSD(T)'s, so their agreement doesn't bound the error. A typical value is also unsure by about 0.2 eV (11 to 27%), from the choice of bonds. In films with a metal, a harder search moved values by up to 0.4 eV (about half their size), and a large molecule's typical ones by far more."], "members": [{"member": "H₂", "note": "It's over 3 bonds. M and X stay bonded at 3 of them.", "r²SCAN+rVV10": 1.45, "r²SCAN": 1.59, "rev-vdW-DF2": 1.51, "PBE0-D3(BJ)": 1.28}, {"member": "NH₃", "note": "It's over 3 bonds. M and X stay bonded at 3 of them. A doubt at one of them: With the gas taken from the path's start, the film relaxes to a form 1.30 eV over its first, so energies over the bare film may be too high by as much, and the barrier off by as much.", "r²SCAN+rVV10": 1.77, "r²SCAN": 2.12, "rev-vdW-DF2": 1.94, "PBE0-D3(BJ)": 1.6}, {"member": "H₂O", "note": "It's over 3 bonds. M and X stay bonded at 3 of them.", "r²SCAN+rVV10": 0.13, "r²SCAN": 0.43, "rev-vdW-DF2": 0.33, "PBE0-D3(BJ)": 0.21}, {"member": "CH₃OH", "note": "It's over 3 bonds. The potential found a path of this reaction's own at only 8 of 24 random bonds. M and X stay bonded at 1 of them.", "r²SCAN+rVV10": 2.17, "r²SCAN": 2.74, "rev-vdW-DF2": 2.39, "PBE0-D3(BJ)": 2.11}, {"member": "H₂S", "note": "It's over 3 bonds. The potential found a path of this reaction's own at only 3 of 24 random bonds. M and X stay bonded at 3 of them.", "r²SCAN+rVV10": 1.26, "r²SCAN": 1.77, "rev-vdW-DF2": 1.29, "PBE0-D3(BJ)": 1.16}, {"member": "HCl", "note": "It's over 3 bonds. The potential found a path of this reaction's own at only 13 of 24 random bonds. M and X stay bonded at 3 of them. A doubt at one of them: With the gas taken from the path's start, the film relaxes to a form 1.30 eV over its first, so energies over the bare film may be too high by as much.", "r²SCAN+rVV10": 1.04, "r²SCAN": 1.45, "rev-vdW-DF2": 1.2, "PBE0-D3(BJ)": 0.86}, {"member": "HBr", "note": "It's over 3 bonds. The potential found a path of this reaction's own at only 13 of 24 random bonds. M and X stay bonded at 2 of them. A doubt at one of them: With the gas taken from the path's start, the film relaxes to a form 1.30 eV over its first, so energies over the bare film may be too high by as much.", "r²SCAN+rVV10": 1.83, "r²SCAN": 2.3, "rev-vdW-DF2": 1.93, "PBE0-D3(BJ)": 1.53}], "agreement": {"margin": 0.1, "all methods": {"on_each_member's_sign": {"agree": 7, "disagree": 0}, "on_each_pair's_order": {"agree": 18, "disagree": 1, "too_close_to_tell": 2}}, "r²SCAN against r²SCAN+rVV10": {"on_each_member's_sign": {"agree": 7, "disagree": 0}, "on_each_pair's_order": {"agree": 19, "disagree": 1, "too_close_to_tell": 1}, "mean_difference": 0.393, "mean_absolute_difference_as_percent_of_the_mean_size": 28.5, "mean_absolute_difference_in_changes_between_members_as_percent_of_their_mean_size": 22.3}, "rev-vdW-DF2 against r²SCAN+rVV10": {"on_each_member's_sign": {"agree": 7, "disagree": 0}, "on_each_pair's_order": {"agree": 19, "disagree": 0, "too_close_to_tell": 2}, "mean_difference": 0.134, "mean_absolute_difference_as_percent_of_the_mean_size": 9.7, "mean_absolute_difference_in_changes_between_members_as_percent_of_their_mean_size": 11.2}, "PBE0-D3(BJ) against r²SCAN+rVV10": {"on_each_member's_sign": {"agree": 7, "disagree": 0}, "on_each_pair's_order": {"agree": 20, "disagree": 0, "too_close_to_tell": 1}, "mean_difference": -0.129, "mean_absolute_difference_as_percent_of_the_mean_size": 11.0, "mean_absolute_difference_in_changes_between_members_as_percent_of_their_mean_size": 17.7}}}]}